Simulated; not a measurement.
{"formula": "TmTl", "space_group": "Pm-3m", "property": "orbital make-up of the electronic states", "method": {"name": "r²SCAN, with Löwdin's projections of the states", "program": "our DFT code", "known_error": "In our tests on 61 crystals, our DFT code and VASP agreed within 0.05 eV on a centre and 1 point on a share nine times in ten, but another choice of orbitals often changes a share by 10 to 60% of itself, and typically moves a centre by 0.1 eV, or by 0.3 for an early metal's d and 0.7 for a metal's p."}, "notes": ["Our DFT code projects the states on free atoms' orbitals, made orthogonal by Löwdin's method, and our own script averages over energy, so counts and shares are approximate.", "A shell's centre is the mean energy of the middle 80% of its filled states, over all its element's atoms, and its marks are the means around their 10% and 90% points. Its count includes its share of the bonds, so a formally empty shell has one too.", "Energies are from the Fermi level, and states are counted down to −17 eV. A shell may have gaps between its marks, so its centre is a mean and needn't be a level. Weight in a distant band can pull a mark far out, and the centre too.", "Densities of states are of both spins, and are converged to about 5%, except beside narrow peaks and in dips. Those at the Fermi level are averaged over about 0.1 eV, so beside a steep edge they take in its tail.", "The rest of the states lies in shells that aren't named, such as most elements' outer s, or in no orbital, as between the atoms. Most metals' empty p shells aren't projected on, so their neighbours' counts and shares take in part of that weight.", "The d shell of Tm is wide enough to take in part of the neighbours' states, so its weight in the filled states and at the Fermi level can be too high.", "These states are calculated without spin–orbit coupling, which would split Tl 6p.", "The remaining notes are on the crystal's structure and ground state.", "A real form can lie above another if it is made at high pressure or temperature. DFT can also misrank two forms, as r²SCAN puts rutile above anatase, and hcp Co above bcc.", "Tm is calculated as trivalent, with its 4f electrons held in the core, so their moment and levels are left out. Its PAW file is pslibrary's, regenerated with an added f projector that was set by agreement with VASP.", "The ground state's values with spin–orbit coupling are our DFT code's without it, plus the changes that VASP finds in r²SCAN, since our DFT code can't add it with our PAW files that hold 4f electrons in the core."], "structure": {"cell": {"a": 3.728}, "sites": [["Tm", "1a", 0, 0, 0], ["Tl", "1b", 0.5, 0.5, 0.5]], "relaxed_in": "r²SCAN", "starting_structure": "a measured one from the Crystallography Open Database"}, "values": {"filled_shells": {"Tm 5d": {"electrons_per_atom": 2.0, "centre_eV": -2.37, "lower_mark_eV": -7.6, "upper_mark_eV": -0.2}, "Tl 6s": {"electrons_per_atom": 1.3, "centre_eV": -7.17, "lower_mark_eV": -8.7, "upper_mark_eV": -3.6}, "Tl 6p": {"electrons_per_atom": 2.2, "centre_eV": -2.39, "lower_mark_eV": -6.3, "upper_mark_eV": -0.6}}, "states_at_the_fermi_level_per_eV_per_atom": 0.72, "mean_states_per_eV_per_atom_in_ranges_from_the_fermi_level": {"−1.5 to 0 eV": 0.54, "−0.3 to 0 eV": 0.69, "0 to 0.3 eV": 0.57, "0 to 1.5 eV": 0.97}, "shares_at_the_fermi_level_percent": {"Tm 5d": 71, "Tl 6p": 19, "Tl 6s": 4, "the rest": 6}, "states_at_the_fermi_level_per_eV_per_atom_of_its_element": {"Tm 5d": 1.03, "Tl 6s": 0.057, "Tl 6p": 0.28}}, "ground_state": {"method": "r²SCAN", "program": "our DFT code", "energy_above_hull_meV_per_atom": 23, "magnetic_order_without_4f_moments": "none"}, "notes_on_the_results": {"notes": ["Within 1.5 eV of the Fermi level the density of states, per eV and atom and averaged over about 0.1 eV, is highest (1.71) at +0.80 eV. Within 1.5 eV of the Fermi level it is lowest (0.40) at +0.30 eV.", "The remaining notes are on the crystal's structure and ground state.", "The crystal lies 23 meV per atom above another structure of this formula, one built by analogy with a form of TmGa, in space group Cmcm."]}, "run_times": {"this_property": ["Our DFT code, r²SCAN single point with density of states (2 atoms, 10×10×10 k-mesh, 18×18×18 k-mesh for the density of states): 6 s on 4 vCPUs (AMD EPYC)."]}}